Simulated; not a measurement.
{"formula": "CaSn2S3", "space_group": "P-3m1", "property": "relaxed structure and formation energy", "method": {"name": "r²SCAN", "program": "our DFT code", "known_error": "On compounds other than oxides and halides in our tests, it missed measured formation enthalpies by 0.06 eV per atom and volumes by 1.6% on average. Its competing phases and elements may have used any of our builds. Put on one zero, their energies agreed within 0.13 meV per atom in nine of ten, but about one magnetic run in fifty ended in another state."}, "notes": ["The values with spin–orbit coupling rest on a further run, with no atom moved. All the others leave it out.", "The hull is built from a list of measured and predicted phases of these elements, in the same method. Most of those were relaxed by a learned potential and then loosely by DFT, which in a few left the potential's cell as it was.", "A label such as S1 counts that element's sites, in the structure's order.", "The formation energy is relative to fcc Ca, grey Sn and orthorhombic S₈."], "caution": "Some of these results are doubtful; see the notes after them.", "values": {"formation_energy_eV_per_atom": -1.044, "energy_above_hull_meV_per_atom": 101, "cohesive_energy_eV_per_atom": 3.96, "band_gap_eV": 0.68, "gap_is_direct": true, "least_direct_gap_eV": 0.68, "density_g_per_cm3": 4.23, "volume_Å3_per_atom": 24.44, "magnetic_order": "none", "formation_energy_with_spin_orbit_eV_per_atom": -1.035, "band_gap_with_spin_orbit_eV": 0.63, "least_direct_gap_with_spin_orbit_eV": 0.63, "dimensions_of_bonding": 3, "is_polar": false, "nearest_neighbours_Å": {"Ca–S": 2.86, "Sn–S": 2.91}, "neighbours": {"Ca": "6 S at 2.86 Å [CaS₆ octahedron]", "Sn": "6 S (3 at 2.91 and 3 at 2.94 Å) [SnS₆ octahedron]", "S1": "6 Sn at 2.91 Å", "S2": "3 Ca at 2.86 Å and 3 Sn at 2.94 Å"}, "lowest_mixture_of_other_formulas": [{"formula": "SnS", "space_group": "Pnma", "share_of_atoms": 0.667, "formation_energy_eV_per_atom": -0.488, "structure_is_from": "the Materials Project"}, {"formula": "CaS", "space_group": "Fm-3m", "share_of_atoms": 0.333, "formation_energy_eV_per_atom": -2.461, "structure_is_from": "the Materials Project"}], "energy_above_that_mixture_meV_per_atom": 101}, "structure": {"cell": {"a": 4.093, "c": 10.107}, "sites": [["Ca", "1a", 0, 0, 0], ["Sn", "2d", "1/3", "2/3", 0.3322], ["S", "1b", 0, 0, 0.5], ["S", "2d", "1/3", "2/3", 0.8407]], "relaxed_in": "r²SCAN", "before_relaxation": {"source": "a calculated one from the Open Quantum Materials Database", "space_group": "P-3m1", "cell": {"a": 4.104, "c": 10.135}, "sites": [["Ca", "1a", 0, 0, 0], ["Sn", "2d", "1/3", "2/3", 0.3319], ["S", "1b", 0, 0, 0.5], ["S", "2d", "1/3", "2/3", 0.8413]]}}, "repeats": [{"of": "relaxation and ground state", "report": ["VASP relaxed CaSn₂S₃ again in r²SCAN, from our DFT code's structure but with its own starting spins, with VASP's own PAW files and energies of the elements. Our DFT code's values are in brackets.", "It has space group P-3m1, with a = 4.094 Å (4.093 Å), c = 10.114 Å (10.107 Å), and no atom shifted by more than 0.004 Å within the cell.", "Formation energy: −1.052 eV per atom (−1.044).", "Volume: 24.47 Å³ per atom (24.44).", "Gap: 0.70 eV (0.68)."], "run_times": {"this_calculation": ["The learned potential PET-OMat, finite-difference Hessian to precondition DFT's relaxation, 2 runs (6 atoms): 7 to 9 s each on 4 vCPUs (AMD EPYC)."]}}], "notes_on_the_results": {"notes": ["A learned potential took the relaxation's first steps, and DFT finished it. Its relaxation looked for no distortion of lower symmetry, except any that an order of spins or orbitals brings. A separate calculation of its harmonic phonons, in the same method, gave an imaginary mode. That may mean that the crystal would distort at 0 K. These values are for the structure as given.", "With a gap as narrow as this crystal's, r²SCAN can put the wrong valley lowest, as it does in Ge.", "Through its 6 S, Ca shares edges with 6 Ca and 6 Sn, and corners with 6 Sn. Through its 6 S, Sn shares edges with 3 Ca and 9 Sn, and corners with 3 Ca and 3 Sn (Sn–S–Sn 180°).", "Another structure of this formula, one from Alexandria in space group I4/mmm, lies 26 meV per atom below the crystal. That structure has a formation energy of −1.070 eV per atom and 24.3 Å³ per atom, and is listed with 6 atoms in its primitive cell. On its own mesh of k-points, that structure's gap is 0.7 eV in r²SCAN (a full calculation, which looks between those k-points, may find it up to 1 eV narrower, or closed).", "No moments survive from a start with parallel spins.", "The band gap is direct, at Γ.", "At its size, the gap in r²SCAN is typically 20 to 40% too narrow, by our tests, and can be under half the real one."]}, "run_times": {"relaxation_and_ground_state": ["The learned potential PET-MAD, first guess at the structure, which DFT may not use (6 atoms): 12 s on 4 vCPUs (Intel Xeon).", "Our DFT code, r²SCAN single point, 2 runs (6 atoms, 72 k-points): 9 s (spin-polarised) and 9 s on 4 vCPUs (Intel Xeon).", "Our DFT code, r²SCAN relaxation, 2 runs (6 atoms): 13 s (144 k-points, 5 steps) and 13 s (243 k-points, 4 steps) on 4 vCPUs (Intel Xeon).", "Our DFT code, r²SCAN single point with band energies, 2 runs (6 atoms, 144 k-points): 9 s (bands at 3 k-points) and 24 s (bands at 110 k-points) on 4 vCPUs (Intel Xeon).", "Our DFT code, r²SCAN+SOC single point with band energies (6 atoms, 72 k-points, bands at 8 k-points): 12 s on 4 vCPUs (Intel Xeon).", "Together these used 6.7 vCPU-minutes."]}}